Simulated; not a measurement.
{"subject": "InGaZnO₄ with Si on 6.25% of the Zn sites (7.7×10²⁰ cm⁻³)", "series": ["Dopants on 6.25% of the Zn sites of InGaZnO₄ (7.7×10²⁰ cm⁻³)", "Si on Zn in InGaZnO₄"], "host": {"name": "InGaZnO₄", "space_group": "R3m", "conventional_vectors_ang": {"a": [-1.655, 2.867, 0.0], "b": [3.311, 0.0, 0.0], "c": [0.0, 0.0, -25.765]}, "about": "Its lattice was relaxed beforehand in our DFT code, with r²SCAN. It's a crystal with its Ga and Zn in separate layers. Real IGZO has those mixed, and in transistors is mostly amorphous.", "conduction_edge_at": "Γ", "valence_edge_at": "0.33 of the way from Γ to Z"}, "cell": {"about": "One neutral dopant in a periodic cell with the undoped lattice, so the dopants form an ordered array, all of them substitutional, with no pairs, clusters or compensating defects. It doesn't show whether so much can be dissolved, or how much of it would be active in a real sample. In particular, one neutral dopant can't form a negative DX centre by taking another's electron.", "formula": "Zn15In16Ga16O64Si", "nearest_dopants_apart_ang": 11.5, "vectors_ang": [[-6.621, 3.823, 8.588], [6.621, 3.823, 8.588], [0.0, 7.646, -8.588]]}, "structure": {"method": "r²SCAN in VASP 6.6.1 (our patched build), on a k-mesh of 3×3×3, through Γ, with our own optimiser. PBEsol first relaxed 6 starts with no symmetry in a cell of 63 atoms: the dopant on its site, with its neighbours moved out or in, with a bond broken in either of two ways, and shaken. r²SCAN then relaxed the lowest few there, each with the symmetry that it nearly had, and the best once more with no symmetry and a bond stretched. That search was repeated in a cell of 28 atoms, where free electrons cost more, and its best form, if new, was tried too. The lowest, and up to five others that might be lower at this concentration, were then relaxed in this cell. A form with less symmetry is taken only if it's lower by about 0.03 eV. In r²SCAN, a dopant whose valence differs from the replaced atom's began with a moment, and unless one is given lost it, or was lower without it. A hybrid's own relaxation, which wasn't run, might trap a carrier that this leaves free.", "known_error": "The search can miss a lower form for a dopant with two or more spare electrons. ", "site": "Zn site, beside 4 O", "point_group": "3m", "keeps_the_site's_symmetry": true, "dopant's_move_ang": 0.13, "atoms'_largest_offset_from_that_point_group_ang": 0.001, "bonds_ang": ["O 1.663", "O 1.663", "O 1.663", "O 1.667"], "the_replaced_atom's_bonds_ang": ["O 1.969", "O 1.993", "O 1.993", "O 1.993"], "atoms_near_the_dopant_ang": ["Si 0.000 0.000 0.000", "O 1.373 -0.792 0.503", "O -1.373 -0.792 0.503", "O 0.000 1.585 0.503", "O 0.000 0.000 -1.667", "O 0.000 0.000 2.693", "Zn -1.630 -2.865 0.130", "Zn 1.630 -2.865 0.130", "Zn 1.667 2.844 0.130", "Zn -1.666 2.844 0.130", "Zn -3.296 0.022 0.130", "Zn 3.296 0.022 0.130", "Ga 1.625 -0.938 2.802", "Ga -1.625 -0.938 2.802", "Ga 0.000 1.877 2.802", "In 0.000 1.952 -2.945", "In 1.692 -0.977 -2.947", "In -1.692 -0.977 -2.947", "O 1.637 2.846 -1.835", "O -1.646 -2.840 -1.835", "O -1.637 2.846 -1.835", "O -3.283 -0.006 -1.835", "O 1.646 -2.840 -1.835", "O 3.283 -0.006 -1.835", "O 0.000 -3.841 0.675", "O 3.326 1.921 0.674", "O -3.327 1.921 0.674", "O -1.648 -2.785 2.526", "O 1.588 2.820 2.526", "O -3.236 -0.035 2.525", "O -1.588 2.820 2.526", "O 1.648 -2.785 2.526", "O 3.236 -0.035 2.525"]}, "lattice_strain": {"method": "r²SCAN in VASP 6.6.1 (our patched build): the doped cell's stress, less the undoped cell's and corrected for the plane waves' cutoff and the forces left on its atoms, over the host's stiffness. This is the strain that would free the cell, to first order, averaged over the dopant's orientations. It includes the free carriers' own effect. The bands below are at the undoped lattice, and the gap's further change is the undoped host's under this strain, in r²SCAN.", "known_error": "Against measured lattices, for 17 dopants in Si, Ge, diamond, GaAs, GaSb and two oxides, the median error in the strain over the dopants' density was 0.25 Å³, or 9%, with every sign right, which passed our check. In those oxides, Nb's in SrTiO₃ was 1% too large, and Sn's in In₂O₃ 37% too small. It has no layered host.", "mean_linear_strain_percent": 0.133, "by_axis_percent": {"across c": 0.04, "along c": 0.32}, "linear_strain_over_the_dopants'_density_ang3": 1.74, "gap's_further_change_eV": -0.02}, "bands": {"method": "Each method is a self-consistent run in VASP 6.6.1 (our patched build) on the structure above, with a Gaussian smearing of 0.08 eV and no spin–orbit coupling. Our own script unfolds its orbitals by projecting them on the host's Bloch states. A doped cell's band edge is where most of the weight of the host's edge state has gone, so the dopant's own states may lie in the gap beyond it. Where the dopant splits degenerate states, an edge or valley is the mean of those that fold onto one k-point of the cell. Changes are from the same cell with no dopant, and an edge's own shift is against the mean potential at the cores of the host's atoms beyond the dopant's neighbours. A share on an atom is that of the weight within all the atoms' spheres. Carriers count as free where over half of their orbital (or 35%, if that gives a whole number of them) lies on the host's few states nearest the edge, or nearly all on its nearest dozen, and the edge itself holds some. Two filled orbitals that share one such state evenly count as one. The plane waves reach 430 eV, with the PAW files Ga_d_GW, In_d_GW, O_GW, Si_GW and Zn_GW. The undoped host's Fermi surface for that many carriers comes from fine k-meshes of its primitive cell, in the same method, at 0 K, and gives the rigid bands' values. The unfolded band's shift and slope at one pair of k-points then give the values with the dopant, and those with the same carriers in a uniform background in its place. Those points lie away from the array's Bragg planes, on HSE06's surface for the nearest of 0.5, 1, 2 or 3 carriers in the cell. An ordered array also slows an orbital just by mixing in the host's states that it folds nearby, as a random alloy wouldn't. So the slope is divided by that which the same mixture of up to 14 of the nearest would have in the rigid bands. The Fermi level and the edges keep the array's repulsion between those states, except among nearly level ones, whose mean is taken. The optical mass is ne²/ε₀ωp², with ωp unscreened, so a measured plasma edge lies lower by about √ε∞. It has no enhancement by phonons. None of these functionals has the carriers' dynamical screening, which narrows a real doped crystal's gap, and only the hybrid has part of their exchange. The absorption edge is the lowest vertical transition that the carriers don't block, whether or not it's allowed, with no excitons or band tails. The band that holds no carriers is taken to shift as its edge does. The array folds host states near the conduction edge onto each other, and the dopant's self-consistent potential mixes them. The scattering potential is the root-mean-square matrix element between those that first become nearly level, about 1.09 eV from the edge and 0.60 Å⁻¹ apart, times the cell's volume. Where a second band is nearly level at the same wavevector, the mean includes the element with it too, which may be zero by symmetry. In the Born approximation the rate of scattering between them goes as its square. It isn't a mobility, and says nothing of scattering between other states. It's left out where the dopant mixes them strongly with further levels.", "known_error": "The masses missed our check against measured plasma energies: for 10 pairs of host and dopant, HSE06's median error was 32%, and the meta-GGAs' 19 to 34%. In HSE06, Mo in In₂O₃ got no mass, and counts as a miss. P in Ge was within 1%, Sn in In₂O₃ about 10% too light, C in GaAs 45% too heavy, and Nb in SrTiO₃ 65% too light. Two labs' masses for Al in ZnO themselves differ by a factor of 1.8. The rise of the absorption edge, or of the Fermi level over the valence edge, missed our check: for 10 donors in oxides and GaN, HSE06's was always above the measured one, by a median of 0.24 eV, or 82%, and the meta-GGAs' by 0.23 to 0.29 eV. It had the right order in 39 of the 41 pairs of one lab's samples that differ by over 0.05 eV. The gap's narrowing by carriers missed our check: for Si in β-Ga₂O₃ and Zn in GaAs, HSE06 gave only about 12% of that inferred from measurements, and the meta-GGAs about 5%. In our tests on F in ZnO and Al in Si, a cutoff of 620 eV with finer grids moved the meta-GGAs' change of gap, Fermi level and mass by at most 1%. For Al in 54 atoms of Si, a finer k-mesh moved HSE06's by 3%, 1% and under 1%. The array's shape matters. For 147 dopants in two shapes of cell, scaled to one concentration, r²SCAN's change of gap differed by a median of 0.012 eV (28% of it), and for one in ten by over 0.04 eV, or more than its own size. Between two shapes of cell, for 120 donors and acceptors in r²SCAN, the dopant's effect on the Fermi level differed by a median of 0.006 eV (2% of its depth), and for one in ten by over 0.04 eV (9%). Its effect on the mass differed by under 4% of the mass for nine in ten.", "r²SCAN, a meta-GGA": {"k_mesh": "3×3×3, through Γ", "spin": "It was run without spin.", "outcome": "Each dopant gives 2 free electrons to the host's conduction band, or 1.5×10²¹ cm⁻³.", "undoped_gap_eV": 1.746, "gap_change_eV": -0.012, "conduction_edge": {"shift_eV": -0.066, "weight_kept_percent": 98, "on_the_dopant_percent": 0.4}, "valence_edge": {"shift_eV": -0.054, "weight_kept_percent": 78, "on_the_dopant_percent": 0.1}, "free_electrons": {"with_the_dopant": {"fermi_level_above_the_conduction_edge_eV": 1.409, "fermi_level_above_the_valence_edge_eV": 3.143, "absorption_edge's_rise_eV": 1.416, "optical_mass_in_electron_masses": 0.498, "unscreened_plasma_energy_eV": 2.06}, "undoped_in_a_uniform_background": {"gap_change_eV": 0.0, "fermi_level_above_the_conduction_edge_eV": 1.423, "absorption_edge's_rise_eV": 1.442, "optical_mass_in_electron_masses": 0.495, "unscreened_plasma_energy_eV": 2.07}, "undoped_with_rigid_bands": {"fermi_level_above_the_conduction_edge_eV": 1.415, "absorption_edge's_rise_eV": 1.434, "optical_mass_in_electron_masses": 0.496, "optical_mass_by_axis": {"across c": 0.457, "along c": 0.598}, "unscreened_plasma_energy_eV": 2.06, "states_at_the_fermi_level_per_eV_cm3": 2.2e+21}}, "band_at_the_fermi_surface": {"slope_over_the_undoped_band's": 1.0, "with_only_the_seven_nearest_put_down_to_the_array": 1.0, "with_the_array's_own_slowing": 1.0, "weight_kept_percent": 98, "on_the_dopant_percent": 0.2, "on_the_replaced_atom_when_undoped_percent": 0.5}, "scattering_potential_for_electrons_eV_ang3": 5.0}, "TASK, a meta-GGA made for band gaps": {"k_mesh": "3×3×3, through Γ", "spin": "It was run without spin.", "outcome": "Each dopant gives 2 free electrons to the host's conduction band, or 1.5×10²¹ cm⁻³.", "undoped_gap_eV": 2.672, "gap_change_eV": -0.058, "conduction_edge": {"shift_eV": -0.114, "weight_kept_percent": 98, "on_the_dopant_percent": 0.4}, "valence_edge": {"shift_eV": -0.056, "weight_kept_percent": 78, "on_the_dopant_percent": 0.0}, "free_electrons": {"with_the_dopant": {"fermi_level_above_the_conduction_edge_eV": 1.327, "fermi_level_above_the_valence_edge_eV": 3.941, "absorption_edge's_rise_eV": 1.295, "optical_mass_in_electron_masses": 0.506, "unscreened_plasma_energy_eV": 2.05}, "undoped_in_a_uniform_background": {"gap_change_eV": -0.039, "fermi_level_above_the_conduction_edge_eV": 1.341, "absorption_edge's_rise_eV": 1.328, "optical_mass_in_electron_masses": 0.501, "unscreened_plasma_energy_eV": 2.05}, "undoped_with_rigid_bands": {"fermi_level_above_the_conduction_edge_eV": 1.326, "absorption_edge's_rise_eV": 1.352, "optical_mass_in_electron_masses": 0.505, "optical_mass_by_axis": {"across c": 0.455, "along c": 0.647}, "unscreened_plasma_energy_eV": 2.05, "states_at_the_fermi_level_per_eV_cm3": 2.2e+21}}, "band_at_the_fermi_surface": {"slope_over_the_undoped_band's": 1.0, "with_only_the_seven_nearest_put_down_to_the_array": 1.0, "with_the_array's_own_slowing": 1.0, "weight_kept_percent": 98, "on_the_dopant_percent": 0.2, "on_the_replaced_atom_when_undoped_percent": 0.5}, "scattering_potential_for_electrons_eV_ang3": 11.0}, "LAK, a meta-GGA made for gaps and bonding": {"k_mesh": "3×3×3, through Γ", "spin": "It was run without spin.", "outcome": "Each dopant gives 2 free electrons to the host's conduction band, or 1.5×10²¹ cm⁻³.", "undoped_gap_eV": 1.978, "gap_change_eV": -0.003, "conduction_edge": {"shift_eV": -0.056, "weight_kept_percent": 98, "on_the_dopant_percent": 0.4}, "valence_edge": {"shift_eV": -0.053, "weight_kept_percent": 78, "on_the_dopant_percent": 0.1}, "free_electrons": {"with_the_dopant": {"fermi_level_above_the_conduction_edge_eV": 1.379, "fermi_level_above_the_valence_edge_eV": 3.354, "absorption_edge's_rise_eV": 1.395, "optical_mass_in_electron_masses": 0.496, "unscreened_plasma_energy_eV": 2.06}, "undoped_in_a_uniform_background": {"gap_change_eV": 0.02, "fermi_level_above_the_conduction_edge_eV": 1.39, "absorption_edge's_rise_eV": 1.43, "optical_mass_in_electron_masses": 0.494, "unscreened_plasma_energy_eV": 2.07}, "undoped_with_rigid_bands": {"fermi_level_above_the_conduction_edge_eV": 1.387, "absorption_edge's_rise_eV": 1.406, "optical_mass_in_electron_masses": 0.495, "optical_mass_by_axis": {"across c": 0.456, "along c": 0.596}, "unscreened_plasma_energy_eV": 2.07, "states_at_the_fermi_level_per_eV_cm3": 2.2e+21}}, "band_at_the_fermi_surface": {"slope_over_the_undoped_band's": 1.0, "with_only_the_seven_nearest_put_down_to_the_array": 1.0, "with_the_array's_own_slowing": 1.0, "weight_kept_percent": 98, "on_the_dopant_percent": 0.3, "on_the_replaced_atom_when_undoped_percent": 0.5}, "scattering_potential_for_electrons_eV_ang3": 7.0}, "no_result": {"HSE06": "It wasn't run in this cell."}, "agreement": "The methods agree on the number of free carriers. At the undoped lattice the gap narrows in r²SCAN and TASK, and changes by no more than 0.01 eV in LAK. Against the rigid bands', the optical mass changes by no more than 8% in r²SCAN, TASK and LAK."}, "run_times": ["PBEsol relaxation of a doped cell in VASP, 12 runs (28 to 63 atoms): 69 to 701 s each on 8 vCPUs (AMD EPYC, Intel Xeon).", "r²SCAN relaxation of a doped cell in VASP, 11 runs (63 to 112 atoms): 1,514 to 8,274 s each on 32 vCPUs (AMD EPYC).", "r²SCAN relaxation of a doped cell in VASP, 4 runs (28 atoms): 577 to 2,768 s each on 16 vCPUs (AMD EPYC, Intel Xeon).", "r²SCAN relaxation of a doped cell in VASP (28 atoms): 2,269 s on 8 vCPUs (AMD EPYC).", "r²SCAN bands of the doped cell in VASP (112 atoms): 2,215 s on 32 vCPUs (AMD EPYC).", "r²SCAN bands of the undoped cell in VASP (112 atoms): 1,298 s on 32 vCPUs (AMD EPYC).", "r²SCAN bands of the undoped cell with carriers in a uniform background in VASP (112 atoms): 1,754 s on 32 vCPUs (AMD EPYC).", "TASK bands of the doped cell in VASP (112 atoms): 4,408 s on 32 vCPUs (AMD EPYC).", "TASK bands of the undoped cell in VASP (112 atoms): 2,942 s on 32 vCPUs (AMD EPYC).", "TASK bands of the undoped cell with carriers in a uniform background in VASP (112 atoms): 4,669 s on 32 vCPUs (AMD EPYC).", "LAK bands of the doped cell in VASP (112 atoms): 2,052 s on 32 vCPUs (AMD EPYC).", "LAK bands of the undoped cell in VASP (112 atoms): 1,909 s on 32 vCPUs (AMD EPYC).", "LAK bands of the undoped cell with carriers in a uniform background in VASP (112 atoms): 1,842 s on 32 vCPUs (AMD EPYC).", "r²SCAN stress of the doped cell in VASP (112 atoms): 4,074 s on 32 vCPUs (AMD EPYC).", "r²SCAN stress of the undoped cell in VASP (112 atoms): 1,818 s on 32 vCPUs (AMD EPYC)."]}